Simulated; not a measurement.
{"formula": "WMo2Te4Se2", "space_group": "P3m1", "property": "Seebeck coefficient against doping and temperature", "of": {"carriers": "electrons"}, "method": {"name": "Boltzmann equation at a constant relaxation time, on r²SCAN's bands with spin–orbit coupling and without rVV10", "program": "The DFT code and BoltzTraP2 26.3.1", "known_error": "In our tests on 18 doped crystals with gaps under 1 eV in r²SCAN, it missed 76 measured coefficients by 24 μV/K in the median, and nine in ten by under 100. Our checks add no k-points between the lines that a note describes, so a value can occasionally be off by several times what they show, above all where many bands cross near an edge, as in a supercell."}, "notes": ["The undoped values hang on the gap, and the coefficient above all on the assumption that electrons and holes have the same relaxation time. At 300 K they hold only for a perfect crystal, since a real one's defects can outnumber so few carriers.", "Each mass is that of one parabolic band with as many electrons and the same conductivity or Seebeck coefficient. Those are of the electrons alone, and count the undoped crystal's own among them.", "While one sign of carrier conducts, the coefficient depends on how the relaxation time changes with energy, and not on its length. The second set of values has scattering in proportion to the density of states, which in doped crystals missed measurements by more, nearly always falling short, and sometimes had the wrong sign.", "Doping only moves the Fermi level in the static crystal's bands, which is crude at 10²¹ per cm³. Phonon drag and polarons are left out, and whether the crystal can be so doped or so heated isn't calculated.", "The remaining notes are on the crystal's structure and ground state.", "Without spin–orbit coupling, a narrow gap in r²SCAN+rVV10 of a compound of Sb, Te, Hg or Tl can be too wide as well as too narrow."], "caution": "Some of these results are doubtful; see the notes after them.", "values": {"net_doping_per_cm3": [1e+18, 1e+19, 1e+20, 1e+21], "seebeck_coefficient_microvolt_per_K": {"300 K": [-463, -265, -80, -41], "600 K": [-386, -324, -134, -65], "900 K": [-220, -279, -180, -85]}, "seebeck_coefficient_with_scattering_by_density_of_states_microvolt_per_K": {"300 K": [-445, -249, -70, 28], "600 K": [-442, -308, -114, 41], "900 K": [-315, -297, -142, 30]}, "seebeck_coefficient_by_axis_microvolt_per_K": {"a": {"300 K": [-463, -265, -80, -39], "600 K": [-386, -324, -134, -61], "900 K": [-219, -278, -178, -79]}, "c": {"300 K": [null, null, null, -71], "600 K": [null, -909, -674, -150], "900 K": [-547, -662, -552, -202]}}, "conductivity_over_relaxation_time_1e18_per_ohm_m_s": {"300 K": [0.057, 0.57, 5.4, 33], "600 K": [0.086, 0.54, 5.1, 32], "900 K": [0.49, 0.74, 4.7, 29]}, "conductivity_over_relaxation_time_by_axis_1e18_per_ohm_m_s": {"a": {"300 K": [0.085, 0.85, 8.1, 48], "600 K": [0.13, 0.81, 7.6, 45], "900 K": [0.73, 1.1, 7.0, 42]}, "c": {"300 K": [null, null, null, 4.9], "600 K": [9.7e-05, 0.00044, 0.0091, 4.2], "900 K": [0.0042, 0.0065, 0.064, 4.1]}}, "undoped_seebeck_coefficient_microvolt_per_K": {"300 K": -391, "600 K": -256, "900 K": -206}, "undoped_seebeck_coefficient_with_scattering_by_density_of_states_microvolt_per_K": {"300 K": -706, "600 K": -426, "900 K": -315}, "undoped_seebeck_coefficient_by_axis_microvolt_per_K": {"a": {"300 K": -391, "600 K": -256, "900 K": -205}, "c": {"300 K": 969, "600 K": null, "900 K": -523}}, "undoped_conductivity_over_relaxation_time_1e18_per_ohm_m_s": {"300 K": 0.00021, "600 K": 0.057, "900 K": 0.47}, "undoped_conductivity_over_relaxation_time_by_axis_1e18_per_ohm_m_s": {"a": {"300 K": 0.00031, "600 K": 0.086, "900 K": 0.7}, "c": {"300 K": 2.6e-07, "600 K": null, "900 K": 0.004}}, "undoped_carriers_of_each_sign_per_cm3": {"300 K": 2600000000000000.0, "600 K": 8.1e+17, "900 K": 7.6e+18}, "fermi_level_above_the_conduction_band_bottom_eV": {"300 K": [-0.08, -0.02, 0.09, 0.45], "600 K": [-0.19, -0.08, 0.07, 0.43], "900 K": [-0.19, -0.14, 0.04, 0.4]}, "conductivity_mass_in_electron_masses": {"300 K": [0.5, 0.5, 0.52, 0.84], "600 K": [0.52, 0.53, 0.56, 0.89], "900 K": [0.57, 0.58, 0.61, 0.96]}, "seebeck_mass_in_electron_masses": {"300 K": [0.79, 0.77, 0.6, 1.4], "600 K": [0.64, 0.63, 0.56, 1.1], "900 K": [0.6, 0.6, 0.58, 0.99]}, "highest_power_factor_over_relaxation_time_1e10_W_per_m_K2_s": {"300 K": 5.6, "600 K": 13, "900 K": 21}, "doping_at_that_power_factor_per_cm3": {"300 K": 1e+21, "600 K": 1e+21, "900 K": 1e+21}, "seebeck_coefficient_at_that_power_factor_microvolt_per_K": {"300 K": -41, "600 K": -65, "900 K": -85}, "with_a_coefficient_of_at_least_100_microvolt_per_K": {"highest_power_factor_over_relaxation_time_1e10_W_per_m_K2_s": {"300 K": 5.0, "600 K": 9.6, "900 K": 16}, "doping_at_that_power_factor_per_cm3": {"300 K": 3e+19, "600 K": 6e+19, "900 K": 4e+20}, "seebeck_coefficient_at_that_power_factor_microvolt_per_K": {"300 K": -168, "600 K": -171, "900 K": -101}}, "gap_of_these_bands_eV": 0.5}, "structure": {"cell": {"a": 3.451, "c": 21.477}, "sites": [["W", "1a", 0, 0, 0], ["Mo", "1a", 0, 0, 0.348], ["Mo", "1b", "1/3", "2/3", 0.6826], ["Te", "1a", 0, 0, 0.5974], ["Te", "1a", 0, 0, 0.7677], ["Te", "1b", "1/3", "2/3", 0.2629], ["Te", "1b", "1/3", "2/3", 0.4332], ["Se", "1b", "1/3", "2/3", 0.0752], ["Se", "1b", "1/3", "2/3", 0.9248]], "relaxed_in": "r²SCAN+rVV10", "starting_structure": "a calculated one from the Alexandria database"}, "ground_state": {"method": "r²SCAN+rVV10", "program": "dft", "energy_above_hull_meV_per_atom": 42, "magnetic_order": "none"}, "notes_on_the_results": {"notes": ["The undoped crystal's own electrons and holes change the coefficient by 10 μV/K or more up to 10¹⁸ per cm³ at 600 K and up to 10¹⁹ at 900 K, and the second set's often at heavier doping and lower temperature too. Those values hang on the gap, and on giving electrons and holes the same relaxation time. r²SCAN usually makes a gap too narrow. HSE06 gives these bands a gap of 0.71 eV.", "The bands have a gap of 0.50 eV, against a gap of 0.59 eV without spin–orbit coupling.", "The sums count the calculated bands' states within 1.2 eV of the band edges, with BoltzTraP2's limit on the Fermi function's argument (fd._FD_XMAX) set to 60. For the second set, our script finds the mean squared velocity at each energy in bins of 0.005 meV, on up to eight randomly shifted k-meshes.", "BoltzTraP2 interpolated the bands from 525 k-points that symmetry leaves distinct, and misses further points near the edges by about 1 meV. The crystal's lattice planes lie up to 21.5 Å apart, so each k-point near a band edge was put on a line of 16 across the zone, at right angles to those planes. As a check, the sums were repeated with lines of half as many, and with a Fourier series that is smoother from one line to the next, each time with other random shifts. That changes the given tables of Seebeck coefficients and conductivities by 5% or less, with a coefficient's size taken as at least 86 μV/K and at most 500. Any that it changes by over 5%, or doesn't give, is null, as is an axis's coefficient wherever its conductivity is. So is any mass or power factor that rests on one, or itself changes by over 10%, or whose best doping isn't settled.", "The values without an axis are for grains of all orientations side by side. It can conduct under 5% as well along c as it does at best, so the coefficient there is of little use, and a few carriers of the other sign can set it.", "The highest power factor is sought among the dopings of 10¹⁷ to 10²¹ per cm³ that give the coefficient the carriers' own sign, and leave the Fermi level within 0.5 eV of the gap. At 300, 600 and 900 K it is still rising at one of those limits. At 300, 600 and 900 K its coefficient is under 100 μV/K in size, so the carriers' own conduction of heat would leave a poor thermoelectric."]}, "run_times": {"this_property": ["r²SCAN single point, 2 runs (9 atoms): 14 s (98 k-points) and 20 s (225 k-points) on 4 vCPUs (AMD EPYC).", "r²SCAN single point with band energies, 2 runs (9 atoms, 144 k-points): 21 s (bands at 13 k-points) and 37 s (bands at 78 k-points) on 4 vCPUs (AMD EPYC).", "r²SCAN+SOC single point with band energies, 3 runs (9 atoms, 144 k-points): from 25 s (bands at 27 k-points) to 28 s (bands at 25 k-points) on 16 vCPUs (Intel Xeon), summing to 80 s.", "r²SCAN+SOC single point with band energies, 2 runs (9 atoms, 144 k-points): 87 s (bands at 233 k-points) and 3.5 min (bands at 232 k-points) on 16 vCPUs (Intel Xeon).", "BoltzTraP2, band interpolation and Boltzmann transport, 3 runs (9 atoms, 22 bands): from 30 s (269 irreducible k-points) to 83 s (525 irreducible k-points) on 4 vCPUs (AMD EPYC), summing to 3.2 min.", "Together these used 2.0 vCPU-hours."]}}